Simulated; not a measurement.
{"formula": "Nb3W2Mo4", "space_group": "P-3m1", "property": "Bader charges", "method": {"name": "r²SCAN, with Bader's analysis of the density", "program": "our DFT code", "known_error": "In our tests on over 100 crystals, our DFT code's and VASP's mean charges of an element differed by 0.01 e in the median, and by about 0.3 e at most, in perchlorates, where our DFT code's match a calculation with all the electrons."}, "notes": ["Sites are numbered by element in the order of the structure's list, and are given only where an element's atoms differ by 0.05 e or more.", "A Bader charge is not an oxidation state: in a salt it's usually smaller, and in an alloy it also counts how the atoms share the space.", "Our own script averages the atoms' charges, and gives any maximum of the density on a bond between two like atoms of a non-metal or metalloid to those atoms.", "Electrons between the atoms, as in an electride, count as an atom's unless the density has a maximum there.", "The values leave out spin–orbit coupling."], "values": {"mean_charges_e": {"Nb": 0.62, "W": -0.39, "Mo": -0.27}, "charges_of_unlike_sites_e": {"Nb1": 0.76, "Nb2": 0.55, "Mo1": -0.31, "Mo2": -0.23}, "mean_basin_volumes_Å3": {"Nb": 14.6, "W": 18.3, "Mo": 16.7}}, "structure": {"cell": {"a": 4.514, "c": 8.339}, "sites": [["Nb", "1a", 0, 0, 0], ["Nb", "2d", "1/3", "2/3", 0.439], ["W", "2d", "1/3", "2/3", 0.7817], ["Mo", "2c", 0, 0, 0.3331], ["Mo", "2d", "1/3", "2/3", 0.1105]], "relaxed_in": "r²SCAN", "starting_structure": "a calculated one from the Alexandria database"}, "ground_state": {"method": "r²SCAN", "program": "our DFT code", "energy_above_hull_meV_per_atom": 9, "magnetic_order": "none"}, "run_times": {"this_property": ["Our DFT code, r²SCAN single point with Bader charges (9 atoms, 726 k-points): 45 s on 4 vCPUs (AMD EPYC)."]}}